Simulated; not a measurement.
{"property": "capture of carriers at a defect's level", "host": "anatase TiO₂", "formula": "TiO2", "space_group": "I4_1/amd", "defect": "Cu on a site of Ti", "symbol": "Cu_Ti", "level": "(-1/-2)", "series": ["Capture at the levels of Cu_Ti in anatase TiO₂", "Capture at the (-1/-2) level of Cu_Ti in anatase TiO₂, alone and with a neighbouring defect", "Capture at the (-1/-2) level of defects on a site of Ti in anatase TiO₂", "Capture at the (-1/-2) level of Cu on a cation's site, in several hosts"], "method": "Every value is calculated by DFT, and not measured, in our plane-wave PAW DFT code. Each is under its method's name: the screened hybrid HSE06; DD-r²SCAN, which is r²SCAN with a share of 1/ε∞ = 0.166 of unscreened exact exchange; the middle-range hybrid HISS; or plain r²SCAN, whose gap is too narrow. The cell has 162 sites, on r²SCAN's lattice, with one mean-value k-point and smooth cutoffs centred on 510 eV (HSE06 and HISS) and 540 eV (DD-r²SCAN and r²SCAN). Each charge's start came from a search of many sites, shapes and spins in r²SCAN and HSE06. HSE06 relaxed those starts. To find two states that a downhill path joins, one charge's structure is then given the other charge and relaxed. Each method relaxed both states at those spins, and followed each along the line through the minima, with closed shells kept unpolarised. Lower electronic states were searched for at both minima's structures, and not at the other points. The points take a looser SCF tolerance than the default, which moved a test's energy by under 0.2 meV. Where the carrier leaves its orbital on the defect, the difference of the two curves is extended as a straight line. Levels have Kumagai and Oba's correction (Phys. Rev. B 89, 195205), and count from that method's own band edges. The ions beyond the cell are added, as a second vibration that a point charge displaces, to the relaxation energies, Huang–Rhys factors, light, barriers and cross-sections. Cross-sections follow Alkauskas, Yan and Van de Walle (Phys. Rev. B 90, 075202), on each method's anharmonic curves. All take HSE06's electron–phonon coupling with the bands within 26 meV of the edge, uncorrected for the cell's charge, and a point charge's Sommerfeld factor at HSE06's harmonic mean mass. That analysis is by our own code. There is no spin–orbit coupling, dispersion term, vibrational entropy or narrowing of the gap by vibrations.", "lab_check": {"result": "This kind missed most of the marks that were set before it was compared with measurements. Only its levels passed. The figures are HSE06's, mostly for Si, Ge and GaN, and no gate oxide or silicon nitride was checked.", "levels": "Passed in HSE06 and DD-r²SCAN, and missed in the other two. 55 of 57 were found, and missed by 0.13 eV on average (10% of the gap), and by up to 0.67. DD-r²SCAN's missed by 0.13, HISS's by 0.18 and r²SCAN's by 0.28. Differences within a host missed by 0.14 eV, which is 90% of their mean size, though those over 0.2 eV had the right sign in 93% of pairs. The only three in oxides (Ga₂O₃ and ZnO) were all about 0.4 eV too shallow (34 to 71% of their depth). HSE06's gaps of GaN and AlN are 8% too narrow, and the other hybrids' 5 to 16% too wide. Oxides' gaps may be further off.", "relaxation_energies": "Missed. 20 were too large by 0.17 eV on average (53% of the measured mean), as an offset and not a factor, and the other hybrids' were larger still. In GaN about 0.07 eV of that comes from how the measured ones are defined. Changes within a host were good to 28%, and those over 0.1 eV had the right sign in 96% of pairs. Ten phonon energies were 37% too low, largely as they leave out the ions beyond the cell.", "light": "Missed. All 16 energies were too low, by 0.45 eV on average (17%; DD-r²SCAN's missed by 12% and HISS's by 11%) and by up to 1.3 in ZnO, though changes over 0.2 eV within a host all had the right sign. Ten widths in GaN were within 11% on average, but their order was unreliable.", "cross_sections": "Missed badly. 30 of 44 got a value. The 16 that release under three times their relaxation energy were off by a median factor of 10, and by up to 10⁵. The other 14 were off by a median factor of about 6,000, and by up to 10¹⁰ or more, nearly all too low, as were all 7 at attractive centres.", "barriers": "Missed. The cross-sections' own had a value for only 11, which missed by 0.02 eV on average, or as much as their size. Of the 16 classical barriers on the curves, 8 were under 0.1 eV, and the rest were 0.12 to 2.3 eV. So a high barrier or a small cross-section here doesn't show that the real capture is slow."}, "known_error": "A random sample, of 69 levels of 25 defects, was repeated in HSE06 in a cell about twice as large, at one k-point. In gaps over 2 eV the levels moved by 0.3% of the gap on average, the relaxation energies by 1.5% of their mean and the barriers by 5% of theirs. In narrower gaps those were 1.3%, 7% and 27%, the last mostly in a few cases. Cross-sections typically moved under twofold, but at worst by over 10⁵ (in Ge). By the later, fuller set of those repeats, about one in nine distances between the minima, and one in seven Huang–Rhys factors, moved by 10% or more. Searching 26 crossings in all coordinates changed their barriers by about 20% of their mean, and lowered 5 by over 0.1 eV. In a small cell, VASP's HSE06 repeated 172 sums of the two relaxation energies to 0.3% of their mean in the wider gaps, and to 0.5% in the narrower. In one more it ended in another electronic state, and was 55% higher. A barrier that rests on an extended curve is rough. Searching 47 defects again, with three times the random moves, found a state that was over 0.1 eV lower at 5 of their 154 stable charges (3%), all in oxides.", "definitions": "Q is the mass-weighted distance along the straight line from the higher charge's minimum (x = 0) to the lower's (x = 1). A charge's relaxation energy is its energy at the other's structure above its own minimum. Its phonon energy is from the cell's curvature along Q about that minimum, and its Huang–Rhys factor counts the phonons in its relaxation. A barrier on the curves is the least classical energy at which the two states meet, with the carrier at its band's edge. Tunnelling or a crossing off the line can make a real activation energy far lower, and a repulsive centre's field adds to it. Marcus's is (released − λ)²/4λ, for the mean relaxation energy λ, where the two are within twofold. A capture is inverted if it releases more than the final charge's relaxation energy. Light's energies are vertical ones, between the level and that band's edge. They're given where they lie in the gap and both charges keep the carrier on the defect, and don't show that it glows. A width is at half height, for a Gaussian. It takes one vibration along the line for all those in the cell, and so is narrower than they would give wherever soft and stiff ones both take part. A cross-section is for direct capture by many phonons alone, into one final structure, and is the coefficient over √(3kT/m), with the density-of-states mass. It leaves out capture through excited or hydrogen-like states, other vibrations, Auger capture and light, so a real one can be far larger. The carrier is taken to be in its band, though many oxides trap holes by themselves. A host's atom between the sites, with an empty site beside it, has sometimes just swung aside by about 1 Å, with its bonds whole. A small v is a vacancy.", "notes_with_values_in_HSE06_unless_they_name_another_method": ["In this host HSE06 traps a hole with no defect, about 0.51 eV from its band's edge. So a defect binds one only by as much as its level is deeper than that.", "Some of these results are doubtful; see the notes after them."], "band_gap_eV": {"HSE06": 3.68, "DD-r²SCAN": 3.97, "HISS": 4.47, "r²SCAN": 2.52}, "level_above_valence_band_eV": {"HSE06": 1.64, "DD-r²SCAN": 1.97, "HISS": 1.91, "r²SCAN": 1.44}, "distance_between_the_minima_u½Å": {"HSE06": 2.33, "DD-r²SCAN": 2.35, "HISS": 2.33, "r²SCAN": 2.38}, "longest_move_of_an_atom_Å": {"HSE06": 0.3, "DD-r²SCAN": 0.28, "HISS": 0.3, "r²SCAN": 0.3}, "part_of_each_relaxation_energy_from_ions_beyond_the_cell_eV": 0.24, "states": [{"charge": -1, "net_spin_μB": 2, "structure_in_HSE06": "One Cu lies on a 6-fold site of Ti, with 6 O at 1.96 to 1.99 Å.", "relaxation_energy_eV": {"HSE06": 1.1, "DD-r²SCAN": 1.1, "HISS": 1.21, "r²SCAN": 0.96}, "phonon_energy_meV": {"HSE06": 43, "DD-r²SCAN": 43, "HISS": 45, "r²SCAN": 40}, "Huang_Rhys_factor": {"HSE06": 23.0, "DD-r²SCAN": 22.0, "HISS": 24.0, "r²SCAN": 20.0}}, {"charge": -2, "net_spin_μB": 1, "structure_in_HSE06": "One Cu lies on a 6-fold site of Ti, with 6 O at 1.97 to 2.29 Å.", "relaxation_energy_eV": {"HSE06": 0.95, "DD-r²SCAN": 0.93, "HISS": 1.26, "r²SCAN": 0.76}, "phonon_energy_meV": {"HSE06": 34, "DD-r²SCAN": 33, "HISS": 36, "r²SCAN": 30}, "Huang_Rhys_factor": {"HSE06": 23.0, "DD-r²SCAN": 23.0, "HISS": 30.0, "r²SCAN": 20.0}}], "electron_capture": {"reaction": "Cu_Ti(-1) + e⁻ → Cu_Ti(-2)", "centre": "repulsive", "energy_released_eV": {"HSE06": 2.04, "DD-r²SCAN": 2.0, "HISS": 2.56, "r²SCAN": 1.09}, "barrier_rests_on_an_extended_curve_in": "HSE06, DD-r²SCAN, HISS and r²SCAN", "barrier_on_the_curves_eV": {"r²SCAN": 0.01}, "Marcus's_barrier_eV": {"HSE06": 0.25, "DD-r²SCAN": 0.24, "HISS": 0.36, "r²SCAN": 0.02}, "emitted_light_eV": {"HSE06": 1.09, "DD-r²SCAN": 1.06, "HISS": 1.3, "r²SCAN": 0.33}, "its_width_at_0_K_eV": {"HISS": 0.61}, "absorbed_light_that_frees_the_carrier_eV": {"HSE06": 3.14, "DD-r²SCAN": 3.1, "HISS": 3.77, "r²SCAN": 2.04}, "doubts_on_the_cross_section": "The coupling along the line is very weak, as it is where symmetry forbids it, so other vibrations, or a band just past the edge, may carry the capture.", "direct_multiphonon_cross_section_at_300_K_cm²": {"HSE06": 1.2e-19, "DD-r²SCAN": 6.6e-20, "HISS": 4.4e-21, "r²SCAN": 1.2e-17}, "its_range_among_the_hybrids_in_decades": 1.4, "in_HSE06": {"coupling_eV_per_u½Å": 0.002, "coupling_taken_at": "Cu_Ti(-2)", "Sommerfeld_factor_at_300_K": 0.28, "coefficient_at_300_K_cm³_per_s": 1.5e-12, "cross_section_cm²": {"150 K": 5.3e-20, "450 K": 2.5e-19}, "its_activation_energy_near_300_K_eV": 0.04}}, "hole_capture": {"reaction": "Cu_Ti(-2) + h⁺ → Cu_Ti(-1)", "centre": "attractive", "energy_released_eV": {"HSE06": 1.64, "DD-r²SCAN": 1.97, "HISS": 1.91, "r²SCAN": 1.44}, "barrier_rests_on_an_extended_curve_in": "DD-r²SCAN and r²SCAN", "barrier_on_the_curves_eV": {"HSE06": 0.08, "r²SCAN": 0.07}, "Marcus's_barrier_eV": {"HSE06": 0.09, "DD-r²SCAN": 0.22, "HISS": 0.09, "r²SCAN": 0.1}, "emitted_light_eV": {"HSE06": 0.54, "DD-r²SCAN": 0.87, "HISS": 0.7, "r²SCAN": 0.48}, "its_width_at_0_K_eV": {"DD-r²SCAN": 0.52, "HISS": 0.55}, "absorbed_light_that_frees_the_carrier_eV": {"HSE06": 2.59, "DD-r²SCAN": 2.91, "HISS": 3.16, "r²SCAN": 2.2}, "doubts_on_the_cross_section": "The coupling along the line is very weak, as it is where symmetry forbids it, so other vibrations, or a band just past the edge, may carry the capture. An attractive centre often captures much faster through its hydrogen-like states.", "direct_multiphonon_cross_section_at_300_K_cm²": {"HSE06": 3.6e-19, "DD-r²SCAN": 3.3e-20, "HISS": 1.6e-19, "r²SCAN": 5.1e-19}, "its_range_among_the_hybrids_in_decades": 1.0, "in_HSE06": {"coupling_eV_per_u½Å": 0.0006, "coupling_taken_at": "Cu_Ti(-2)", "Sommerfeld_factor_at_300_K": 8.1, "coefficient_at_300_K_cm³_per_s": 3.5e-12, "cross_section_cm²": {"150 K": 3.5e-19, "450 K": 4.2e-19}, "its_activation_energy_near_300_K_eV": 0.01}}, "agreement_between_methods": {"the_level_lies": {"in the gap's lower half": "HSE06, DD-r²SCAN and HISS", "in the gap's upper half": "r²SCAN"}, "the_lower_barrier_on_the_curves_is": {"the hole's": "HSE06 and HISS", "neither, within 0.05 eV or both too high": "DD-r²SCAN", "the electron's": "r²SCAN"}, "the_electron's_capture_is": {"inverted": "HSE06, DD-r²SCAN, HISS and r²SCAN"}, "the_hole's_capture_is": {"inverted": "HSE06, DD-r²SCAN, HISS and r²SCAN"}, "range_of_λ_among_the_hybrids_as_percent_of_its_mean": 20}, "atoms_in_HSE06": {"orbital_that_takes_the_carrier": "By Löwdin's projections at x = 0.5 and one k-point, which can make like atoms differ, it has 48% on Cu1 (mostly d), 15% on O5 (mostly p) and 15% on O6 (mostly p), and 0% on the half of the atoms that is furthest from the defect.", "bonds_and_near_distances_that_change_most_Å_from_-1_to_-2": ["O5–Cu1 1.985 → 2.285", "O6–Cu1 1.986 → 2.282", "O6–Ti2 1.905 → 1.827", "Ti1–O5 1.905 → 1.827", "O5–Ti4 1.909 → 1.835", "Ti3–O6 1.908 → 1.835"], "columns": "atom | place at x = 0, in Å from the defect's middle | move to x = 1, in Å | moments at x = 0 and 1, in μB | Bader charges likewise", "nearest_atoms": ["Cu1 | 0.00 0.00 0.00 | 0.00 0.00 0.00 | 1.11 0.78 | 1.59 1.35", "O1 | -1.92 0.00 0.42 | 0.01 0.00 0.06 | 0.11 0.04 | -1.15 -1.19", "O2 | 0.00 1.92 -0.42 | 0.00 -0.01 -0.06 | 0.11 0.04 | -1.15 -1.19", "O3 | 1.92 0.00 0.42 | -0.01 0.00 0.06 | 0.11 0.04 | -1.15 -1.18", "O4 | 0.00 -1.92 -0.42 | 0.00 0.01 -0.06 | 0.11 0.04 | -1.15 -1.19", "O5 | 0.00 0.00 -1.99 | 0.00 0.00 -0.30 | 0.16 0.00 | -1.15 -1.16", "O6 | 0.00 0.00 1.99 | 0.00 0.00 0.30 | 0.16 0.00 | -1.15 -1.17", "Ti1 | 0.00 -1.87 -2.36 | 0.00 0.04 -0.04 | 0.00 0.00 | 2.45 2.44", "Ti2 | 1.87 0.00 2.36 | -0.04 0.00 0.04 | 0.00 0.00 | 2.45 2.44", "Ti3 | -1.87 0.00 2.36 | 0.04 -0.01 0.04 | 0.00 0.00 | 2.45 2.44", "Ti4 | 0.00 1.87 -2.36 | 0.01 -0.04 -0.04 | 0.00 0.00 | 2.45 2.44", "O7 | 0.00 -1.88 -4.37 | 0.00 -0.06 -0.05 | 0.00 0.00 | -1.23 -1.23"]}, "curves_in_HSE06": {"columns": "x | Q in u½Å | the cell's energy in eV above its own minimum, of Cu_Ti(-1) | of Cu_Ti(-2). Brackets mark a point that the curve leaves out, as one charge's electrons are changing their state there or before it, and a dash one that wasn't obtained.", "points": ["-1.17 | -2.73 | 2.658 | (4.246)", "-0.92 | -2.14 | 1.449 | (2.903)", "-0.65 | -1.52 | 0.643 | (1.906)", "-0.37 | -0.86 | 0.183 | (1.214)", "0.00 | 0.00 | 0.000 | (0.707)", "0.25 | 0.58 | 0.067 | 0.482", "0.50 | 1.17 | 0.248 | 0.205", "0.75 | 1.75 | 0.518 | 0.049", "1.00 | 2.33 | 0.856 | 0.000", "1.42 | 3.31 | 1.502 | 0.123", "1.94 | 4.51 | (2.074) | 0.570", "2.51 | 5.85 | – | 1.375", "3.13 | 7.30 | – | 2.599"]}, "host_crystal": {"primitive_cell_Å": ["-3.7775 0.0000 0.0000", "0.0000 -3.7775 0.0000", "1.8888 1.8888 4.7904"], "supercell_matrix": [[2, -1, 2], [1, -2, -2], [4, 1, 1]], "nearest_image_Å": 12.8, "means_over_directions_in_r²SCAN": {"optical_permittivity": 6.02, "static_permittivity": 47.8, "mean_longitudinal_optical_phonon_meV": 100}, "masses_of_one_band_and_valley_in_HSE06": {"electron": {"density_of_states": 0.86, "harmonic_mean": 0.61}, "hole": {"density_of_states": 1.5, "harmonic_mean": 1.4}}}, "notes_on_the_results": {"notes_with_values_in_HSE06_unless_they_name_another_method": ["At the other charge's structure Cu_Ti(-2) has a lower electronic state than the one whose values are given: by 0.20 eV in HISS (net spin 1 μB).", "In HSE06, DD-r²SCAN and r²SCAN the carrier changes its orbital on the defect between the minima. The curves keep to one orbital, so barriers beyond that change are less sure."]}, "run_times": ["HSE06 relaxation and search for lower electronic states in our DFT code, 3 runs (162 atoms): 34 to 54 s each on one H100.", "HSE06 in our DFT code: both charges' relaxations, the points of both curves, and the searches for lower electronic states (162 atoms): 277 s on one H100.", "HSE06 relaxation of the perfect supercell, and band edges in the primitive cell, in our DFT code (162 atoms): 15 s on one H100.", "HSE06 electron–phonon couplings with the band edges in our DFT code (162 atoms): 215 s on one H100.", "DD-r²SCAN in our DFT code: both charges' relaxations, the points of both curves, and the searches for lower electronic states (162 atoms): 327 s on one H100.", "DD-r²SCAN relaxation of the perfect supercell, and band edges in the primitive cell, in our DFT code (162 atoms): 18 s on one H100.", "HISS in our DFT code: both charges' relaxations, the points of both curves, and the searches for lower electronic states (162 atoms): 400 s on one H100.", "HISS relaxation of the perfect supercell, and band edges in the primitive cell, in our DFT code (162 atoms): 43 s on one H100.", "r²SCAN in our DFT code: both charges' relaxations, the points of both curves, and the searches for lower electronic states (162 atoms): 1,402 s on 32 vCPUs (AMD EPYC 9755).", "r²SCAN relaxation of the perfect supercell, and band edges in the primitive cell, in our DFT code (162 atoms): 27 s on 32 vCPUs (AMD EPYC 9755)."]}